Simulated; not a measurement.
{"formula": "Zn4Se3S", "space_group": "P-43m", "property": "point defect", "of": {"defect": "interstitial H"}, "method": {"name": "r²SCAN supercell at one k-point, searched from several starting structures in PBEsol, corrected for its size, and set against HSE06's band edges, with the energies of the states that are stable or nearly so from a larger supercell of 96 atoms", "program": "VASP 6.6.1, with our DFT code for the band edges and the permittivity, and pydefect 0.10.1 for the correction", "known_error": "Hydrogen's levels were 0.07 eV from measured ones on average in eight semiconductors; formation energies were 0.5 eV off for Schottky and Frenkel pairs, nearly all in halides, and a like calculation of neutral oxygen vacancies was 0.8 eV off; those tests had no larger supercell."}, "notes": ["H₂ is taken as no richer than at 1000 K and 1 bar, and all else is at 0 K. Steam and hydrogen's other gaseous compounds are counted only as solids at 0 K, so in a crystal that hydrogen reduces easily the true formation energy is higher.", "Only its likeliest places were calculated, so a lower one may have been missed. Only the nearest neighbours are listed, so longer bonds may be left out. HSE06 often makes so wide a gap too narrow, by a few tenths of an eV or, in the widest, by over 2 eV, so levels may lie further from one edge or both than is given, and one just inside the true gap may be missed. The edges' error also passes into the formation energies of charged states, and of those with a shallow or localised carrier.", "The remaining notes are on the crystal's structure and ground state.", "The gap in r²SCAN is typically 20 to 30% too narrow, by our tests."], "values": {"host_band_gap_eV": 2.58, "stable_charges": [1, -1], "transition_levels": [{"charges": "+1/-1", "above_valence_band_eV": 1.8, "below_conduction_band_eV": 0.78}], "formation_energy_with_fermi_level_at_valence_band_top_eV": {"+1": 0.54, "-1": 4.15}, "formation_energy_with_fermi_level_in_mid_gap_eV": 1.83, "growth_for_these_energies": {"favours_the_defect": "most", "chemical_potentials_from_elements_at_0_K_eV": {"H": -0.71}, "in_equilibrium_with": ["H₂ gas at 1000 K and 1 bar"]}}, "structure": {"cell": {"a": 5.597}, "sites": [["Zn", "4e", 0.2436, 0.2436, 0.2436], ["Se", "3c", 0, 0.5, 0.5], ["S", "1a", 0, 0, 0]], "relaxed_in": "r²SCAN", "starting_structure": "an ordered model of a disordered alloy, made by putting other elements into a structure from the Materials Project or the Crystallography Open Database and relaxing it with the learned potential PET-OMat"}, "ground_state": {"method": "r²SCAN", "program": "our DFT code", "energy_above_hull_meV_per_atom": 7, "magnetic_order": "none"}, "notes_on_the_results": {"notes": ["Charges from +1 to −1 were calculated, in a supercell of 48 atoms whose images lie 9.7 Å apart. There, at one mean-value k-point, away from Γ, VASP relaxed 14 defect structures with PBEsol, and then, with r²SCAN, the best at each charge that the defect held. A relaxation stops, often at its first step in the second functional, once it is predicted to gain under 4 meV more in the first or 8 meV in the second, and that gain is counted. One that runs out of steps may have up to 50 meV left. The size correction (after Kumagai and Oba) uses a static permittivity of 9.3.", "Aligned by the mean electrostatic potential, HSE06's valence-band top lies 0.36 eV below r²SCAN's, and its conduction-band bottom 0.21 eV above r²SCAN's, whose gap is 2.01 eV with the supercell's settings. Unless it is said below, a deep level stays put while those edges move, so its depth changes by that edge's shift.", "With r²SCAN, VASP also relaxed the states that are stable or nearly so in a larger supercell, of 96 atoms whose images lie 13.7 Å apart, and corrected them likewise. That changed their energies by +0.02 eV at +1, +0.01 eV at 0, 0.00 eV at 0 with the electron trapped and 0.00 eV at −1. The results include those changes, while the structures, the relaxation that follows a capture and any other state's energy are the first cell's. Counting from the valence-band top, the first cell alone gave (+1/−1) at 1.81 eV.", "The level (+1/−1) takes more than one electron at once (negative U), and there the charge 0 lies 0.35 eV higher with its electron self-trapped (and its self-interaction taken out).", "At a charge of +1, it has 1 S at 1.32 Å, and one Zn atom has moved 0.9 Å away from it. At a charge of −1, it has 2 Zn at 1.72 to 1.77 Å.", "The following capture's numbers are only for information, and aren't settled, since one of its two states is never stable. At a charge of 0 the defect can capture a hole from the valence-band top, which frees 2.16 eV. The atoms then move, by 4.2 amu^½ Å in mass-weighted distance, and give 1.15 eV to phonons, so the emission peaks at 1.00 eV. Of that relaxation, 0.10 eV is the correction for the cell's size, mostly for the ions' polarisation beyond it. The motion and its forces are only those within the cell. By the forces that set off that motion, the phonons' mean energy is 141 meV, and so the Huang–Rhys factor is 8.2. That makes the band 0.95 eV wide at half its height in the cold, and 0.95 eV at 300 K. The two states' parabolas cross 0.22 eV up, which is the classical barrier to capture without light. Any error in HSE06's gap passes into these energies. This capture is at the level (+1/0), 2.16 eV above the valence-band top and 0.43 eV below the conduction-band bottom. That isn't among the levels above, since the state at a charge of 0 misses being stable by 0.35 eV where it comes nearest. In that state the electron traps itself. 34% of its orbital is on one S, with 22% on one Zn and 14% on one H nearby. The S's bond to H, of 1.32 Å, lengthens by 0.36 Å, and its 3 bonds to Zn, of 2.43 Å, shorten by 0.09 Å. The S moves 0.22 Å relative to those neighbours.", "With the Fermi level at the valence-band top, the formation energy is 2.70 eV at a charge of 0. By these runs that charge is never stable."]}, "run_times": {"this_property": ["Our DFT code, r²SCAN single point (8 atoms, 54 k-points): 5 s on 4 vCPUs (AMD EPYC).", "Our DFT code, HSE06 single point (8 atoms, 54 k-points): 9 s on 16 vCPUs (AMD EPYC).", "Our DFT code, r²SCAN single point with band energies (8 atoms, 108 k-points, bands at 4 k-points): 7 s on 4 vCPUs (AMD EPYC).", "Our DFT code, r²SCAN DFPT Γ-point phonons, permittivity and Born charges with their ground state (8 atoms, 5×5×5 k-mesh, 5×5×5 k-mesh for the density and further k-points of its own for the field's response): 20 s on 16 vCPUs (AMD EPYC).", "pydefect, finite-size charge corrections, 21 runs: 2 to 3 s each on 4 vCPUs (AMD EPYC), summing to 43 s.", "Its runs, timed or not, include those on the perfect crystal, and any on an element, but not those behind its hull of competing phases."]}}